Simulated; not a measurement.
{"formula": "Ti5Co4Au", "space_group": "P4/mmm", "property": "magnetic moments under pressure", "method": {"name": "r²SCAN, from cells of slightly less and more volume with the shape and atoms relaxed, at 0 K", "program": "dft", "known_error": "In our tests of r²SCAN on three strongly magnetic metals, the net moment's fall with pressure was within 12% of the measured one in two of them, but three times too small in YFe₂, and in 29 crystals whose d ln m/d ln V was 1 or more, another meta-GGA found no magnetic order in half, and typically differed by a factor of two in the rest."}, "notes": ["The values leave out spin–orbit coupling.", "The remaining notes are on the crystal's structure and ground state.", "r²SCAN puts the magnetic metals Cr, Fe and Co too low in energy beside many of their compounds, so one that has been made can seem unstable, most of all where that element is among its competing phases.", "r²SCAN can give a metal moments that are too large, or that the real one lacks, and can choose the wrong order."], "caution": "The crystal's structure or ground state is in some doubt; see the notes after the results.", "structure": {"cell": {"a": 2.972, "c": 15.915}, "sites": [["Ti", "1a", 0, 0, 0], ["Ti", "2g", 0, 0, 0.1887], ["Ti", "2g", 0, 0, 0.3782], ["Co", "2h", 0.5, 0.5, 0.0938], ["Co", "2h", 0.5, 0.5, 0.2804], ["Au", "1d", 0.5, 0.5, 0.5]], "relaxed_in": "r²SCAN", "starting_structure": "a guess, made by putting other elements into a known structure and scaling its cell"}, "values": {"log_moment_slope_with_log_volume": 1.79, "hydrostatic_bulk_modulus_GPa": 157}, "ground_state": {"method": "r²SCAN", "program": "dft", "energy_above_hull_meV_per_atom": 34, "magnetic_order": "ferromagnetic", "kind_of_order_is_decided_in_this_method": false}, "notes_on_the_results": {"notes": ["With 2% less and more volume (steps of 0.02 in ln V), and the shape and atoms relaxed, in the same magnetic order, the pressure changes by +3.28 and −3.01 GPa, which is a bulk modulus of 157 GPa. Each 1% of volume changes a by 0.36% and c by 0.28%.", "The integral of the spin density's size, which is 0.82 μB per atom, changes by −3.60% when squeezed and by +3.56% when stretched, so d ln m/d ln V is 1.79. The net moment changes by −0.043 and +0.037 μB per formula unit.", "The remaining notes are on the crystal's structure and ground state.", "The magnetic order is undecided, since the lowest states are too close to rank with confidence."]}, "run_times": {"this_property": ["r²SCAN relaxation in a fixed cell, 5 runs (10 atoms, 676 k-points, spin-polarised): from 16 s (1 step) to 57 s (4 steps) on 16 vCPUs (Intel Xeon), summing to 2.9 min."]}}